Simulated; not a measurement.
{"formula": "Cs2NpCl4F2", "space_group": "C2/m", "property": "relaxed structure and formation energy", "method": {"name": "r²SCAN+rVV10", "program": "dft", "known_error": "On compounds of Pa to Cm in our tests, with or without rVV10, it missed over 50 measured formation enthalpies by 0.07 to 0.08 eV per atom and 147 volumes by 2.2% on average."}, "notes": ["A learned potential took the relaxation's first steps, and DFT finished it. No distortion of lower symmetry was looked for, except any that an order of spins or orbitals brings, so the crystal may be unstable against one.", "The values with spin–orbit coupling rest on a further run, with no atom moved and the spins started along c. All the others leave it out. With Pa to Cm we haven't tested the coupling's effect on the formation energy against measurement, and it can differ much between functionals and between programs.", "The hull is built from a list of measured and predicted phases of these elements, in the same method. Most of those were relaxed by a learned potential and then loosely by DFT, which in a few left the potential's cell as it was.", "In our tests the cohesive energies of Th to Cm missed by up to 1 eV per atom.", "The formation energy is relative to bcc Cs, α-Np, Cl₂ molecules and F₂ molecules.", "Our list of phases has no other structure of this formula, so none was compared.", "A partly filled 5f shell has several states in r²SCAN, and a calculation can end in one that is up to 0.1 eV per atom above the lowest, with another gap and another ranking of the magnetic orders. An order of the 5f electrons can distort a crystal far more here than it really does: in our tests it strained a cubic one by 3.5%.", "The moments on neptunium are the spins alone, without the orbital moment, which opposes the spin and is usually as large or larger. The real moments on neptunium, and their order, may be quite different, or they may vanish.", "Neptunium has no stable isotope, so this crystal is radioactive.", "With spin–orbit coupling a gap in r²SCAN+rVV10 is usually too narrow, so it needn't be nearer the real one than the gap without.", "r²SCAN+rVV10 can choose the wrong magnetic order, or give one to a crystal that really has none."], "caution": "Some of these results are doubtful; see the notes after them.", "values": {"formation_energy_eV_per_atom": -2.79, "energy_above_hull_meV_per_atom": 48, "cohesive_energy_eV_per_atom": 4.29, "band_gap_eV": 1.87, "gap_is_direct": true, "least_direct_gap_eV": 1.87, "density_g_per_cm3": 4.18, "volume_Å3_per_atom": 30.15, "magnetic_order": "ferromagnetic", "kind_of_order_is_decided_in_this_method": false, "net_moment_μB_per_formula_unit": 3.0, "formation_energy_with_spin_orbit_eV_per_atom": -2.79, "band_gap_with_spin_orbit_eV": 1.76, "dimensions_of_bonding": 3, "is_polar": false, "nearest_neighbours_Å": {"Np–F": 2.09, "Np–Cl": 2.64, "Cs–F": 3.07}, "neighbours": {"Cs": "3 F (1 at 3.07 and 2 at 3.73 Å) and 8 Cl at 3.55 to 3.70 Å", "Np": "2 F at 2.09 Å (180° apart) and 4 Cl at 2.64 Å [NpF₂Cl₄ octahedron]", "Cl": "1 Np at 2.64 Å and 4 Cs at 3.55 to 3.70 Å", "F": "1 Np at 2.09 Å and 3 Cs (1 at 3.07 and 2 at 3.73 Å)"}, "lowest_mixture_of_other_formulas": [{"formula": "Cs2NpCl6", "space_group": "P-3m1", "share_of_atoms": 0.538, "formation_energy_eV_per_atom": -2.399, "structure_is_by_analogy": true}, {"formula": "CsNp3F13", "space_group": "Pmc2_1", "share_of_atoms": 0.291, "formation_energy_eV_per_atom": -3.946, "structure_is_by_analogy": true}, {"formula": "CsCl", "space_group": "Pm-3m", "share_of_atoms": 0.171, "formation_energy_eV_per_atom": -2.341, "structure_is_from": "the Materials Project"}], "energy_above_that_mixture_meV_per_atom": 48}, "structure": {"cell": {"a": 12.111, "b": 7.416, "c": 7.584, "beta": 127.18}, "sites": [["Cs", "4i", 0.2485, 0, 0.7066], ["Np", "2a", 0, 0, 0], ["Cl", "8j", 0.0336, 0.2507, 0.7884], ["F", "4i", 0.2108, 0, 0.2688]], "relaxed_in": "r²SCAN+rVV10", "before_relaxation": {"source": "a calculated one, made by putting other elements into a structure from the Materials Project or the Crystallography Open Database and relaxing it with the learned potential PET-OMat", "space_group": "I4/mmm", "cell": {"a": 7.843, "c": 10.033}, "sites": [["Cs", "4d", 0, 0.5, 0.25], ["Np", "2a", 0, 0, 0], ["Cl", "8h", 0.2399, 0.2399, 0], ["F", "4e", 0, 0, 0.2079]]}}, "notes_on_the_results": {"notes": ["The crystal's relaxation began in space group I4/mmm with 9 atoms in the primitive cell, and didn't keep that symmetry.", "The magnetic order is undecided, since the lowest states are too close to rank with confidence.", "The band gap is direct, at the zone-boundary point k = (1, 0, −0.5). Both edges of the gap belong to the majority spin. r²SCAN puts the filled 5f levels of neptunium too high and the empty ones too low, so the real gap may be much wider than r²SCAN's, as it was by 1.5 to 2 eV in our tests of three dioxides. Here k is in the reciprocal axes of the conventional cell.", "A run with spin–orbit coupling can settle in several states, so it was started both afresh and from the saved density of a run without the coupling. The start from the density gives the values with the coupling, since it ended 161 meV per Np atom below the fresh start, which had a gap of 1.58 eV. These starts can't rule out a still lower state. Each run that read the density was on the DFT code, and its time includes a repeat of the run that saved it."]}, "run_times": {"relaxation_and_ground_state": ["r²SCAN+rVV10 single point, 7 runs (9 atoms): from 17 s (5×5×5 k-mesh, light settings) to 65 s (3×3×3 k-mesh, spin-polarised) on 4 vCPUs (Intel Xeon), summing to 4.6 min.", "r²SCAN+rVV10 single point, 9 runs (spin-polarised): from 25 s (18 atoms, 64 k-points, light settings) to 88 s (18 atoms, 75 k-points) on 16 vCPUs, summing to 7.4 min.", "r²SCAN+rVV10 relaxation, 4 runs (spin-polarised): from 47 s (9 atoms, 5×5×5 k-mesh, 7 steps) to 7.2 min (18 atoms, 18 k-points, 16 steps) on 16 vCPUs, summing to 17 min.", "r²SCAN+rVV10 single point with band energies, 2 runs (9 atoms, 144 k-points, spin-polarised): 32 s (bands at 78 k-points) and 66 s (bands at 32 k-points) on 16 vCPUs (Intel Xeon).", "r²SCAN+rVV10 single point with band energies (9 atoms, 24 k-points, bands at 12 k-points, spin-polarised): 1.7 min on 4 vCPUs (Intel Xeon).", "r²SCAN+rVV10+SOC single point with band energies, 2 runs (9 atoms, 24 k-points): 79 s (bands at 12 k-points) and 4.6 min (with a search for the band edges over many further k-points) on 16 vCPUs (Intel Xeon).", "r²SCAN+rVV10+SOC single point with band energies, 2 runs (9 atoms, 24 k-points): 2.7 min (bands at 12 k-points) and 8.0 min (with a search for the band edges over many further k-points) on 4 vCPUs (Intel Xeon).", "Together these used 9.6 vCPU-hours."]}}